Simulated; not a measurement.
{"formula": "C16H38Br2N2O2", "space_group": "P-1", "property": "electric field gradients and quadrupole couplings", "method": {"name": "r²SCAN+rVV10", "program": "dft", "known_error": "In our tests on 74 crystals, 83 quadrupole couplings of various elements lay typically 10% from the measured ones, and within 25% four times in five, though small ones can be far off."}, "notes": ["The gradients are for atoms at rest. Vzz is the tensor's principal value of largest size. A coupling is the size of eQVzz/h, for the isotope's tabulated quadrupole moment Q (Stone, IAEA, INDC(NDS)-0833, 2021). A site's number counts its element's sites in the structure's order.", "Our tests had no ²H, and no ¹⁴N in a molecule. Where water or a CH₃, NH₃ or NH₄ group turns, a measured coupling is an average, and can be far smaller.", "The remaining notes are on the crystal's structure and ground state.", "In a crystal of molecules, the gap in r²SCAN+rVV10 was typically 35 to 45% narrower than by G₀W₀ in our tests."], "caution": "Some of these results are doubtful; see the notes after them.", "structure": {"cell": {"a": 8.214, "b": 7.932, "c": 8.557, "alpha": 82.84, "beta": 77.31, "gamma": 65.45}, "sites": [["C", "2i", 0.0532, 0.1408, 0.3493], ["C", "2i", 0.0614, 0.2884, 0.2196], ["C", "2i", 0.2527, -0.0021, 0.3394], ["C", "2i", 0.255, 0.3784, 0.3434], ["C", "2i", 0.3061, 0.3712, 0.0481], ["C", "2i", 0.3642, 0.0773, 0.21], ["C", "2i", 0.4176, 0.4801, 0.4982], ["C", "2i", 0.4322, 0.3967, 0.3412], ["H", "2i", 0.0011, 0.1987, 0.4683], ["H", "2i", 0.0357, 0.9212, 0.6722], ["H", "2i", 0.0376, 0.5703, 0.7553], ["H", "2i", 0.0547, 0.2511, 0.1032], ["H", "2i", 0.127, 0.8289, 0.0801], ["H", "2i", 0.1438, 0.5158, 0.3422], ["H", "2i", 0.2068, 0.9217, 0.932], ["H", "2i", 0.2223, 0.301, 0.4516], ["H", "2i", 0.2258, 0.5201, 0.0513], ["H", "2i", 0.2708, 0.8628, 0.3042], ["H", "2i", 0.2944, -0.0192, 0.4551], ["H", "2i", 0.28, 0.3124, 0.9524], ["H", "2i", 0.295, 0.6093, 0.5157], ["H", "2i", 0.3746, 0.0286, 0.0931], ["H", "2i", 0.3991, 0.3855, 0.5988], ["H", "2i", 0.4506, 0.3409, 0.0319], ["H", "2i", 0.4587, 0.4866, 0.24], ["H", "2i", 0.4993, 0.0512, 0.2297], ["H", "2i", 0.4514, 0.7379, 0.6723], ["O", "2i", 0.2414, 0.8175, 0.0093], ["N", "2i", 0.2507, 0.2832, 0.2029], ["Br", "2i", 0.1413, 0.1795, 0.7594]], "relaxed_in": "r²SCAN+rVV10", "starting_structure": "a measured one from the Crystallography Open Database"}, "values": {"sites": {"C1": {"Vzz_1e21_V_per_m2": 1.29, "asymmetry": 0.89}, "C2": {"Vzz_1e21_V_per_m2": 4.14, "asymmetry": 0.17}, "C3": {"Vzz_1e21_V_per_m2": 1.15, "asymmetry": 0.91}, "C4": {"Vzz_1e21_V_per_m2": 4.03, "asymmetry": 0.22}, "C5": {"Vzz_1e21_V_per_m2": 4.19, "asymmetry": 0.04}, "C6": {"Vzz_1e21_V_per_m2": 4.04, "asymmetry": 0.18}, "C7": {"Vzz_1e21_V_per_m2": -0.62, "asymmetry": 0.87}, "C8": {"Vzz_1e21_V_per_m2": 0.73, "asymmetry": 0.83}, "H1": {"Vzz_1e21_V_per_m2": 2.71, "asymmetry": 0.02, "isotope": "2H", "quadrupole_coupling_size_MHz": 0.187, "highest_NQR_line_MHz": 0.141}, "H2": {"Vzz_1e21_V_per_m2": 2.68, "asymmetry": 0.02, "isotope": "2H", "quadrupole_coupling_size_MHz": 0.185, "highest_NQR_line_MHz": 0.14}, "H3": {"Vzz_1e21_V_per_m2": 2.63, "asymmetry": 0.07, "isotope": "2H", "quadrupole_coupling_size_MHz": 0.182, "highest_NQR_line_MHz": 0.139}, "H4": {"Vzz_1e21_V_per_m2": 2.59, "asymmetry": 0.07, "isotope": "2H", "quadrupole_coupling_size_MHz": 0.179, "highest_NQR_line_MHz": 0.138}, "H5": {"Vzz_1e21_V_per_m2": 3.8, "asymmetry": 0.12, "isotope": "2H", "quadrupole_coupling_size_MHz": 0.263, "highest_NQR_line_MHz": 0.205}, "H6": {"Vzz_1e21_V_per_m2": 2.55, "asymmetry": 0.09, "isotope": "2H", "quadrupole_coupling_size_MHz": 0.176, "highest_NQR_line_MHz": 0.136}, "H7": {"Vzz_1e21_V_per_m2": 3.77, "asymmetry": 0.13, "isotope": "2H", "quadrupole_coupling_size_MHz": 0.261, "highest_NQR_line_MHz": 0.204}, "H8": {"Vzz_1e21_V_per_m2": 2.56, "asymmetry": 0.09, "isotope": "2H", "quadrupole_coupling_size_MHz": 0.177, "highest_NQR_line_MHz": 0.136}, "H9": {"Vzz_1e21_V_per_m2": 2.71, "asymmetry": 0.08, "isotope": "2H", "quadrupole_coupling_size_MHz": 0.187, "highest_NQR_line_MHz": 0.144}, "H10": {"Vzz_1e21_V_per_m2": 2.79, "asymmetry": 0.02, "isotope": "2H", "quadrupole_coupling_size_MHz": 0.193, "highest_NQR_line_MHz": 0.145}, "H11": {"Vzz_1e21_V_per_m2": 2.71, "asymmetry": 0.02, "isotope": "2H", "quadrupole_coupling_size_MHz": 0.187, "highest_NQR_line_MHz": 0.141}, "H12": {"Vzz_1e21_V_per_m2": 2.6, "asymmetry": 0.09, "isotope": "2H", "quadrupole_coupling_size_MHz": 0.18, "highest_NQR_line_MHz": 0.139}, "H13": {"Vzz_1e21_V_per_m2": 2.72, "asymmetry": 0.03, "isotope": "2H", "quadrupole_coupling_size_MHz": 0.188, "highest_NQR_line_MHz": 0.142}, "H14": {"Vzz_1e21_V_per_m2": 2.66, "asymmetry": 0.08, "isotope": "2H", "quadrupole_coupling_size_MHz": 0.184, "highest_NQR_line_MHz": 0.142}, "H15": {"Vzz_1e21_V_per_m2": 2.66, "asymmetry": 0.03, "isotope": "2H", "quadrupole_coupling_size_MHz": 0.184, "highest_NQR_line_MHz": 0.139}, "H16": {"Vzz_1e21_V_per_m2": 2.6, "asymmetry": 0.09, "isotope": "2H", "quadrupole_coupling_size_MHz": 0.18, "highest_NQR_line_MHz": 0.139}, "H17": {"Vzz_1e21_V_per_m2": 2.72, "asymmetry": 0.03, "isotope": "2H", "quadrupole_coupling_size_MHz": 0.188, "highest_NQR_line_MHz": 0.142}, "H18": {"Vzz_1e21_V_per_m2": 2.65, "asymmetry": 0.06, "isotope": "2H", "quadrupole_coupling_size_MHz": 0.183, "highest_NQR_line_MHz": 0.14}, "H19": {"Vzz_1e21_V_per_m2": 2.69, "asymmetry": 0.04, "isotope": "2H", "quadrupole_coupling_size_MHz": 0.186, "highest_NQR_line_MHz": 0.141}, "O": {"Vzz_1e21_V_per_m2": -14.4, "asymmetry": 0.8, "isotope": "17O", "quadrupole_coupling_size_MHz": 8.93, "highest_NQR_line_MHz": 2.44}, "N": {"Vzz_1e21_V_per_m2": -0.196, "asymmetry": 0.6, "isotope": "14N", "quadrupole_coupling_size_MHz": 0.097, "highest_NQR_line_MHz": 0.087}, "Br": {"Vzz_1e21_V_per_m2": -3.96, "asymmetry": 0.75, "Vzz_axis": "at 90° to the line to its nearest atom, an H", "isotope": "79Br", "quadrupole_coupling_size_MHz": 29.5, "highest_NQR_line_MHz": 16.1}}}, "ground_state": {"method": "r²SCAN+rVV10", "program": "dft", "energy_above_hull_meV_per_atom": 90, "magnetic_order": "none"}, "notes_on_the_results": {"notes": ["By Löwdin's projections, Br's p orbital along the axis of Vzz holds 1.92 electrons, and the two across it 1.88 each on average. These counts move charge from anions to cations, so they compare only between sites with like neighbours, and to about 0.03 electron. In our tests an imbalance of under 0.2 electron followed the gradient poorly.", "Where the asymmetry is near 1, Vzz's sign and axis say little.", "The remaining notes are on the crystal's structure and ground state.", "Its volume ends 7% smaller than in the measured structure from which it began. The calculation leaves out thermal and zero-point expansion."]}, "run_times": {"this_property": ["r²SCAN+rVV10 single point with electric field gradients (60 atoms, 100 k-points): 25 s on 16 vCPUs (AMD EPYC).", "r²SCAN+rVV10 single point (60 atoms, 100 k-points): 58 s on 16 vCPUs (AMD EPYC).", "Together these used 22 vCPU-minutes."]}}